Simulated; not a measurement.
{"material": "Pd₂Sn", "family": "compounds of solder joints and wire bonds", "design": {"compound": "Pd2Sn", "pad": "Pd", "solder": "Sn"}, "formula": "Pd2Sn", "started_from": "a structure of the plain compound from a list of calculated crystals, which a learned potential may have relaxed", "space_group_of_that_start": "Pnma", "method": "r²SCAN, at 0 K, with the cell and atoms relaxed and without spin–orbit coupling", "check_against_measurements": {"summary": "For plain compounds the change of volume passed its check against diffraction, where differences between two missed by 1.6 percentage points (root mean square, 106 crystals), or 2.1 for those of Fe and Co (19). Differences in the heat missed calorimetry's by 11 kJ for each mole of atoms on 44 crystals, and by 9 on 8 of Fe and Co. Young's modulus was compared with measurements on 15, one of them calculated in another structure, while Fe₃Al, tried later, gave no value. The energy above rivals is unchecked.", "properties": {"change of volume": {"bar": "met", "least_change_taken_as_resolved": "2.2 percentage points"}, "heat of reaction": {"bar": "missed, with an error in a change of 11 kJ for each mole of atoms, against a bar of 8 and 27 for predicting no change", "least_change_taken_as_resolved": "11.1 kJ/mol of atoms"}, "Young's modulus": {"bar": "missed, with an error in a ratio of a factor of 1.33, against a bar of 1.22 and 1.58 for predicting no change", "least_change_taken_as_resolved": "34%"}}}, "warnings": "The compound is in the lowest of the ordered structures that were tried, which isn't always the one that is known, and it may form only when hot or under pressure. Most measured compounds of Cu, Ni, Fe and Co give out more heat than is calculated, so a positive heat needn't mean that one doesn't form. The rivals are the elements and a list of binary compounds, calculated in the same way, with no solid solutions or ternary compounds. Phonons aren't tested.", "volume_change_on_forming_from_the_solid_elements_percent": -12.17, "heat_of_formation_kJ_per_mole_of_atoms": -55.79, "energy_above_its_rivals_kJ_per_mole_of_atoms": -2.48, "rivals_lowest_mixture_by_shares_of_the_atoms": {"Pd3Sn": 0.667, "PdSn": 0.333}, "largest_move_of_an_atom_on_relaxing_angstrom": 0.04, "largest_strain_of_the_cells_shape_percent": 0.5, "passes_the_test_of_stability": true, "test_of_stability": "On relaxing, no atom moves by over 0.6 Å and the cell's shape strains by at most 12%. The crystal also lies at most 5 kJ for each mole of atoms above its rivals, or, if the compound without additives already lies above its own rivals, at most 5 kJ more than that.", "volume_cubic_angstrom_per_atom": 16.807, "density_g_per_cm3": 10.919, "structure_before_relaxing": {"cell_angstrom": [[5.7237, 0.0, 0.0], [0.0, 4.3829, 0.0], [0.0, 0.0, 8.2739]], "symbols": ["Sn", "Sn", "Sn", "Sn", "Pd", "Pd", "Pd", "Pd", "Pd", "Pd", "Pd", "Pd"], "fractional_positions": [[0.2979, 0.75, 0.38352], [0.7021, 0.25, 0.61648], [0.7979, 0.75, 0.11648], [0.2021, 0.25, 0.88352], [0.94593, 0.75, 0.79409], [0.05407, 0.25, 0.20591], [0.44593, 0.75, 0.70591], [0.55407, 0.25, 0.29409], [0.83023, 0.75, 0.44464], [0.16977, 0.25, 0.55536], [0.33023, 0.75, 0.05536], [0.66977, 0.25, 0.94464]]}, "structure_after_relaxing": {"cell_angstrom": [[5.6986, 0.0, 0.0], [0.0, 4.3383, 0.0], [0.0, 0.0, 8.158]], "symbols": ["Sn", "Sn", "Sn", "Sn", "Pd", "Pd", "Pd", "Pd", "Pd", "Pd", "Pd", "Pd"], "fractional_positions": [[0.29496, 0.75, 0.38802], [0.70504, 0.25, 0.61198], [0.79496, 0.75, 0.11198], [0.20504, 0.25, 0.88802], [0.95218, 0.75, 0.79223], [0.04782, 0.25, 0.20777], [0.45218, 0.75, 0.70777], [0.54782, 0.25, 0.29223], [0.82802, 0.75, 0.43992], [0.17198, 0.25, 0.56008], [0.32802, 0.75, 0.06008], [0.67198, 0.25, 0.93992]]}, "hill_moduli_GPa": {"young": 68.7, "bulk": 143.9, "shear": 24.2}, "elastic_constants_in_the_relaxed_structures_axes_GPa": [[175.3, 120.3, 101.6, 0.0, 0.0, 0.0], [120.3, 213.0, 126.6, 0.0, 0.0, 0.0], [101.6, 126.6, 224.7, -0.0, 0.0, 0.0], [0.0, 0.0, -0.0, 13.6, 0.0, 0.0], [0.0, 0.0, 0.0, 0.0, 24.1, -0.0], [0.0, 0.0, 0.0, 0.0, -0.0, 12.5]], "elasticity": "Voigt order xx, yy, zz, yz, xz, xy, with engineering shears, from stresses under strains of about 1% with the atoms relaxed. The moduli are Hill's means for random grains.", "run_times": ["r²SCAN relaxation of the cell, 2 runs (12 atoms): 53 to 104 s each on 16 vCPUs (AMD EPYC).", "r²SCAN relaxation in a strained cell, 9 runs (12 atoms): 72 to 251 s each on 16 vCPUs (AMD EPYC, Intel Xeon).", "r²SCAN bands in the DFT code (12 atoms): 17 s on 16 vCPUs (AMD EPYC)."]}